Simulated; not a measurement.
{"formula": "BaCeAg2Cl8", "space_group": "P-1", "property": "orbital make-up of the electronic states", "method": {"name": "r²SCAN+rVV10, with Löwdin's projections of the states", "program": "our DFT code", "known_error": "In our tests on 61 crystals, our DFT code and VASP agreed within 0.05 eV on a centre and 1 point on a share nine times in ten, but another choice of orbitals often changes a share by 10 to 60% of itself, and typically moves a centre by 0.1 eV, or by 0.3 for an early metal's d and 0.7 for a metal's p."}, "notes": ["Our DFT code projects the states on free atoms' orbitals, made orthogonal by Löwdin's method, and our own script averages over energy, so counts and shares are approximate.", "A shell's centre is the mean energy of the middle 80% of its filled states, over all its element's atoms, and its marks are the means around their 10% and 90% points. Its count includes its share of the bonds, so a formally empty shell has one too.", "Energies are from the valence-band top, and states are counted down to −12 eV, or −17 for Ba 5p, Ce 5d and Cl 3p. A shell may have gaps between its marks, so its centre is a mean and needn't be a level. Weight in a distant band can pull a mark far out, and the centre too.", "The shares of the highest filled and the lowest empty state are means over any states that are degenerate with them. Those within 0.3 eV can differ, since a flatter band nearby can outweigh that state.", "The rest of the states lies in shells that aren't named, such as most elements' outer s, or in no orbital, as between the atoms. Most metals' empty p shells aren't projected on, so their neighbours' counts and shares take in part of that weight.", "The empty d shell of Ba is projected on for the shares, and not for the counts.", "The d shells of Ba and Ce are wide enough to take in part of the neighbours' states, so their weight in the filled states can be too high.", "These states are calculated without spin–orbit coupling, which would split Ba 5p and Ce 4f.", "The remaining notes are on the crystal's structure and ground state.", "r²SCAN+rVV10 puts Cu's and Ag's filled d levels too high, so such a compound's gap is typically 1 to 2 eV too narrow, and can close."], "caution": "The crystal's structure or ground state is in some doubt; see the notes after the results.", "values": {"filled_shells": {"Ag 4d": {"electrons_per_atom": 9.9, "centre_eV": -1.74, "lower_mark_eV": -3.4, "upper_mark_eV": -0.4}, "Ba 5p": {"electrons_per_atom": 6.0, "centre_eV": -11.42, "lower_mark_eV": -11.8, "upper_mark_eV": -11.1}, "Ce 5d": {"electrons_per_atom": 1.8, "centre_eV": null, "lower_mark_eV": null, "upper_mark_eV": -1.6}, "Ce 4f": {"electrons_per_atom": 1.0, "centre_eV": -1.49, "lower_mark_eV": -3.1, "upper_mark_eV": -0.2}, "Cl 3p": {"electrons_per_atom": 5.5, "centre_eV": -2.5, "lower_mark_eV": -3.9, "upper_mark_eV": -0.8}}, "shares_within_0.3_eV_of_the_valence_band_top_percent": {"Cl 3p": 52, "Ag 4d": 41, "Ce 4f": 4, "Ce 5d": 1, "the rest": 1}, "shares_within_0.3_eV_of_the_conduction_band_bottom_percent": {"Ce 4f": 95, "Cl 3p": 4, "Ag 4d": 1}, "shares_of_the_highest_filled_state_percent": {"Cl 3p": 62, "Ag 4d": 34, "Ce 4f": 4}, "shares_of_the_lowest_empty_state_percent": {"Ce 4f": 99, "Cl 3p": 1}}, "structure": {"cell": {"a": 4.847, "b": 6.902, "c": 9.797, "alpha": 83.8, "beta": 88.99, "gamma": 76.77}, "sites": [["Ag", "2i", 0.3976, 0.4475, 0.2073], ["Ba", "1a", 0, 0, 0], ["Ce", "1b", 0, 0, 0.5], ["Cl", "2i", 0.0588, 0.7435, 0.7436], ["Cl", "2i", 0.066, 0.7577, 0.2979], ["Cl", "2i", 0.4377, 0.2316, 0.4738], ["Cl", "2i", 0.4059, 0.2822, 0.9723]], "relaxed_in": "r²SCAN+rVV10", "starting_structure": "a calculated one from the Alexandria database"}, "ground_state": {"method": "r²SCAN+rVV10", "program": "our DFT code", "energy_above_hull_meV_per_atom": 70, "magnetic_order": "none"}, "notes_on_the_results": {"notes": ["Part of Ce 5d lies far down, among the s bands, which pull its lower mark down to −14.7 eV, and can pull its centre too, which comes out at −4.99 eV, so neither is given as a value.", "The highest energy at which Ba 5p holds most of the states is −11.18 eV, and the next band begins 6.70 eV above that.", "The remaining notes are on the crystal's structure and ground state.", "The crystal's relaxation moved far from the starting structure."]}, "run_times": {"this_property": ["Our DFT code, r²SCAN+rVV10 single point with density of states, 2 runs (12 atoms, 90 k-points, 648-point k-mesh for the density of states): 64 to 74 s each on 16 vCPUs (Intel Xeon).", "Of these, the runs added for the analysis of the shells (methods run: r²SCAN+rVV10) used 17 vCPU-minutes.", "Of these, the runs added for the analysis of the band edges (methods run: r²SCAN+rVV10) used 20 vCPU-minutes.", "A calculation may also rest on runs that weren't added for it."]}}